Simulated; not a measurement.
{"formula": "Zr2Rh", "space_group": "I4/mcm", "property": "Bader charges", "method": {"name": "r²SCAN, with Bader's analysis of the density", "program": "our DFT code", "known_error": "In our tests on over 100 crystals, our DFT code's and VASP's mean charges of an element differed by 0.01 e in the median, and by about 0.3 e at most, in perchlorates, where our DFT code's match a calculation with all the electrons."}, "notes": ["A Bader charge is not an oxidation state: in a salt it's usually smaller, and in an alloy it also counts how the atoms share the space.", "Our own script averages the atoms' charges, and gives any maximum of the density on a bond between two like atoms of a non-metal or metalloid to those atoms.", "Electrons between the atoms, as in an electride, count as an atom's unless the density has a maximum there.", "The remaining notes are on the crystal's structure and ground state.", "A real form can lie above another if it is made at high pressure or temperature. DFT can also misrank two forms, as r²SCAN puts rutile above anatase, and hcp Co above bcc."], "values": {"mean_charges_e": {"Zr": 0.99, "Rh": -1.98}, "mean_basin_volumes_Å3": {"Zr": 18.0, "Rh": 23.6}}, "structure": {"cell": {"a": 6.487, "c": 5.668}, "sites": [["Zr", "8h", 0.1675, 0.6675, 0], ["Rh", "4a", 0, 0, 0.25]], "relaxed_in": "r²SCAN", "starting_structure": "a calculated one from the Materials Project"}, "ground_state": {"method": "r²SCAN", "program": "our DFT code", "energy_above_hull_meV_per_atom": 7, "magnetic_order": "none"}, "notes_on_the_results": {"notes": ["The remaining notes are on the crystal's structure and ground state.", "The crystal lies 7 meV per atom above another structure of this formula, one built by analogy with a form of Ti₂Rh, in space group I4/mmm."]}, "run_times": {"this_property": ["Our DFT code, r²SCAN single point with Bader charges (6 atoms, 9×9×9 k-mesh): 8 s on 4 vCPUs (AMD EPYC)."]}}